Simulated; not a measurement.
{"material": "amorphous DyGaO₃ on GaN", "family": "amorphous insulators on GaN and silicon carbide", "design": {"channel": "GaN", "host": "Dy", "guest": "Ga", "share": 0.5, "nitrogen": 0}, "what": "one cell of amorphous DyGaO₃", "formula": "Dy22Ga22O66", "method": "Quenched from the melt with the learned potential PET-MAD, which also gave the vibrations, and relaxed with its cell in r²SCAN (our DFT code). The gap with vibrations is from one snapshot, so its difference from the gap at rest is noisy. A gap is at Γ. It passes over one filled level for every 20 anions, and up to as many empty ones that are spread over fewer than ten atoms. The optical permittivity is from r²SCAN in VASP.", "check_against_measurements": {"summary": "Barriers for holes were compared with 18 photoemission values from three groups, mostly of simple oxides on GaN. A change of insulator within one group's values was 0.63 eV off, against 1.03 eV for predicting no change, but among the metal oxides alone it was hardly better than predicting no change. Barriers for electrons failed the same check (1.6 eV off, no better than no change), and oxynitrides, the interface's own dipole and the other properties are unchecked.", "properties": {"barrier for holes": {"bar": "missed, with an error in a change of 0.63 eV, where 0.5 was allowed and predicting no change gives 1.03", "least_change_taken_as_resolved": "0.65 eV"}}, "failed": {"barrier for electrons": "an error in a change of 1.63 eV, against a bar of 0.50 and 1.60 for predicting no change"}}, "known_limit": "Against 12 measured cases on GaN and SiC, ten of this method's conduction edges were within about 0.8 eV, as often high as low. MgO's was about 3 eV too low, and that of an oxide of Al and Ti 1.5 eV too high. So a change in the barrier for electrons between insulators was no better than predicting none. Where our DFT code holds a lanthanide's 4f shell in the core, it uses pslibrary's PAW files with an added f projector. That projector was set by agreement with VASP, so a repeat in VASP isn't wholly independent.", "caveats": ["The learned potential treated Dy as Y. DFT has Dy with its 4f shell in the core, so the edges leave out any 4f levels.", "By our own rule, a cell is partly crystallised if its cations' strongest Bragg peak is over half a perfect crystal's. Glassy ones have 0.15 to 0.4 of it, and some lie between.", "The hybrid's gaps of these glasses can miss those of real films by about 2 eV either way. Silica's is 9.9 eV against a measured 8.9 (Afanas'ev and Stesmans, 2000), and MgO's barriers on GaN are 2.3 eV for holes and 0.1 for electrons, against a measured 1.2 and 2.8 (Supardan and colleagues, 2019)."], "quench_ps": 14.1, "partly_crystallised": false, "density_g_cm3": 6.796, "optical_permittivity_zz": 3.555, "gap_ev": {"r2scan": 3.419, "hse06": 4.491, "dielectric_dependent_pbe0": 5.522, "dielectric_dependent_pbe0_with_vibrations": 5.205}, "cations": {"Dy": {"anions_around": 6.273, "median_bond_angstrom": 2.305}, "Ga": {"anions_around": 4.182, "median_bond_angstrom": 1.859}}, "largest_force_left_ev_angstrom": 0.019, "structure_from_learned_potential": {"lattice_angstrom": [[11.475, 0.0, 0.0], [0.0, 11.475, 0.0], [0.0, 0.0, 11.475]], "sites_fractional": [["Ga", 0.9737, 0.8785, 0.5274], ["O", 0.1169, 0.4045, 0.9088], ["O", 0.765, 0.1602, 0.4509], ["Ga", 0.3019, 0.4629, 0.3389], ["Dy", 0.0866, 0.9759, 0.7799], ["Ga", 0.7649, 0.6318, 0.4933], ["O", 0.9495, 0.0188, 0.5992], ["Dy", 0.6421, 0.6709, 0.0881], ["Dy", 0.3074, 0.4807, 0.6701], ["O", 0.0856, 0.8846, 0.4116], ["Dy", 0.0585, 0.4729, 0.4966], ["O", 0.5021, 0.7679, 0.171], ["Ga", 0.1853, 0.731, 0.6705], ["Dy", 0.8614, 0.7417, 0.7298], ["Dy", 0.822, 0.0591, 0.7443], ["Dy", 0.5886, 0.602, 0.7974], ["O", 0.2847, 0.7933, 0.5439], ["Ga", 0.7501, 0.3591, 0.0664], ["Dy", 0.5709, 0.1618, 0.478], ["O", 0.6055, 0.9999, 0.3557], ["O", 0.5028, 0.8674, 0.8555], ["O", 0.9647, 0.1124, 0.2993], ["O", 0.9984, 0.6263, 0.0199], ["Ga", 0.9835, 0.2616, 0.231], ["O", 0.9263, 0.6166, 0.2701], ["O", 0.3421, 0.9298, 0.0296], ["Dy", 0.9511, 0.189, 0.4971], ["O", 0.9491, 0.3404, 0.62], ["O", 0.9685, 0.3457, 0.3672], ["O", 0.1024, 0.9334, 0.9658], ["O", 0.7223, 0.7098, 0.3569], ["O", 0.4957, 0.7273, 0.4134], ["O", 0.6376, 0.2491, 0.0334], ["Ga", 0.4759, 0.9922, 0.959], ["Ga", 0.1903, 0.3179, 0.0246], ["Ga", 0.2062, 0.0207, 0.0493], ["O", 0.2673, 0.742, 0.2756], ["O", 0.4354, 0.6285, 0.6831], ["O", 0.3718, 0.3203, 0.7646], ["O", 0.2399, 0.1096, 0.7081], ["Dy", 0.1009, 0.6522, 0.194], ["O", 0.8285, 0.291, 0.1923], ["O", 0.7429, 0.6584, 0.9093], ["O", 0.5813, 0.0017, 0.0807], ["Ga", 0.434, 0.7227, 0.5577], ["Ga", 0.1062, 0.5699, 0.9059], ["O", 0.3392, 0.9634, 0.3885], ["O", 0.9023, 0.8962, 0.8366], ["Ga", 0.8711, 0.5643, 0.9389], ["O", 0.6316, 0.4304, 0.7868], ["Dy", 0.9155, 0.8886, 0.024], ["O", 0.2166, 0.1664, 0.9628], ["O", 0.3218, 0.3173, 0.2902], ["Dy", 0.8162, 0.4645, 0.3093], ["O", 0.6637, 0.058, 0.8565], ["O", 0.1697, 0.5929, 0.5907], ["Ga", 0.5844, 0.9413, 0.7347], ["O", 0.4057, 0.5362, 0.219], ["O", 0.2297, 0.6244, 0.0376], ["O", 0.0442, 0.8105, 0.6637], ["O", 0.4476, 0.1315, 0.8906], ["O", 0.8534, 0.7733, 0.5355], ["O", 0.3953, 0.487, 0.4715], ["Dy", 0.7521, 0.4108, 0.6256], ["O", 0.7142, 0.6237, 0.6496], ["O", 0.1581, 0.5234, 0.3295], ["O", 0.1649, 0.0184, 0.2037], ["O", 0.8265, 0.0505, 0.0813], ["O", 0.1355, 0.1437, 0.4738], ["Dy", 0.257, 0.145, 0.323], ["Ga", 0.2379, 0.212, 0.5763], ["Dy", 0.7731, 0.079, 0.2763], ["Ga", 0.8532, 0.7641, 0.2662], ["O", 0.532, 0.0772, 0.6571], ["O", 0.4722, 0.6181, 0.9651], ["Dy", 0.4649, 0.9493, 0.2292], ["Ga", 0.5352, 0.4121, 0.4497], ["O", 0.1175, 0.2744, 0.1564], ["Dy", 0.3589, 0.984, 0.5957], ["O", 0.9842, 0.136, 0.8155], ["Dy", 0.5718, 0.2469, 0.778], ["O", 0.9603, 0.5741, 0.8017], ["O", 0.0059, 0.8292, 0.19], ["O", 0.5108, 0.8605, 0.5998], ["Dy", 0.4667, 0.2865, 0.1688], ["Ga", 0.2391, 0.8395, 0.3958], ["O", 0.1953, 0.3607, 0.5793], ["Dy", 0.3301, 0.7683, 0.9073], ["O", 0.561, 0.2988, 0.3356], ["O", 0.7702, 0.2461, 0.7372], ["Ga", 0.692, 0.0949, 0.0098], ["O", 0.398, 0.1201, 0.1915], ["O", 0.7023, 0.495, 0.1402], ["O", 0.7824, 0.7861, 0.1221], ["O", 0.2193, 0.6338, 0.8091], ["Ga", 0.3116, 0.1904, 0.8327], ["O", 0.5797, 0.3216, 0.5822], ["O", 0.3715, 0.1605, 0.5007], ["O", 0.8531, 0.9149, 0.3442], ["Dy", 0.6741, 0.8614, 0.4723], ["Ga", 0.3634, 0.5376, 0.0562], ["Dy", 0.9579, 0.317, 0.8079], ["O", 0.8779, 0.523, 0.4983], ["O", 0.8523, 0.405, 0.9537], ["O", 0.2579, 0.8647, 0.7557], ["Ga", 0.4211, 0.6856, 0.2796], ["O", 0.3408, 0.3798, 0.0405], ["O", 0.6738, 0.4894, 0.4447], ["O", 0.7246, 0.8998, 0.6704], ["Ga", 0.029, 0.9629, 0.2782]]}, "structure_after_r2scan": {"lattice_angstrom": [[11.533, 0.104, 0.175], [0.104, 11.386, 0.36], [0.175, 0.36, 11.486]], "sites_fractional": [["Ga", 0.9962, 0.8759, 0.5427], ["O", 0.1143, 0.3967, 0.9049], ["O", 0.7653, 0.1162, 0.4746], ["Ga", 0.2973, 0.454, 0.343], ["Dy", 0.0873, 0.9725, 0.7806], ["Ga", 0.7688, 0.6495, 0.4987], ["O", 0.9584, 0.0133, 0.6105], ["Dy", 0.6396, 0.6789, 0.0729], ["Dy", 0.3157, 0.4769, 0.6534], ["O", 0.0885, 0.8848, 0.4116], ["Dy", 0.0561, 0.4771, 0.5015], ["O", 0.4903, 0.7677, 0.1487], ["Ga", 0.1944, 0.7237, 0.6752], ["Dy", 0.8607, 0.7421, 0.7393], ["Dy", 0.8189, 0.0583, 0.7501], ["Dy", 0.5835, 0.5988, 0.7928], ["O", 0.2887, 0.7884, 0.5446], ["Ga", 0.7472, 0.3617, 0.078], ["Dy", 0.5629, 0.1607, 0.475], ["O", 0.6126, 0.0173, 0.3467], ["O", 0.506, 0.8603, 0.857], ["O", 0.9672, 0.1216, 0.3092], ["O", 0.9984, 0.603, 0.0244], ["Ga", 0.9913, 0.2734, 0.2407], ["O", 0.916, 0.625, 0.2729], ["O", 0.3359, 0.9272, 0.0203], ["Dy", 0.9512, 0.1872, 0.5046], ["O", 0.9563, 0.34, 0.6216], ["O", 0.9629, 0.3516, 0.3748], ["O", 0.102, 0.9272, 0.9662], ["O", 0.7192, 0.7477, 0.3781], ["O", 0.466, 0.7444, 0.3813], ["O", 0.6388, 0.2456, 0.0699], ["Ga", 0.4769, 0.9848, 0.9597], ["Ga", 0.1928, 0.3136, 0.022], ["Ga", 0.2016, 0.0134, 0.0468], ["O", 0.2513, 0.7447, 0.2674], ["O", 0.4475, 0.6205, 0.6608], ["O", 0.3705, 0.3141, 0.753], ["O", 0.2376, 0.1071, 0.7088], ["Dy", 0.0948, 0.6528, 0.1907], ["O", 0.8349, 0.3003, 0.2023], ["O", 0.7414, 0.6538, 0.9025], ["O", 0.5779, 0.9889, 0.0791], ["Ga", 0.447, 0.7256, 0.5367], ["Ga", 0.1017, 0.5624, 0.8994], ["O", 0.3336, 0.962, 0.3894], ["O", 0.9017, 0.8926, 0.8428], ["Ga", 0.8693, 0.5577, 0.9442], ["O", 0.6208, 0.4247, 0.7804], ["Dy", 0.9131, 0.9033, 0.0274], ["O", 0.2121, 0.1643, 0.9618], ["O", 0.3229, 0.3083, 0.3015], ["Dy", 0.814, 0.4728, 0.3138], ["O", 0.6649, 0.0734, 0.8654], ["O", 0.1664, 0.5893, 0.5974], ["Ga", 0.5772, 0.9258, 0.7238], ["O", 0.3995, 0.5286, 0.2145], ["O", 0.2307, 0.6281, 0.0424], ["O", 0.0531, 0.804, 0.6793], ["O", 0.445, 0.1287, 0.89], ["O", 0.869, 0.7828, 0.5423], ["O", 0.3983, 0.4855, 0.4627], ["Dy", 0.7486, 0.4163, 0.626], ["O", 0.7209, 0.6265, 0.6548], ["O", 0.1552, 0.5213, 0.3308], ["O", 0.1551, 0.0213, 0.199], ["O", 0.8221, 0.0609, 0.0864], ["O", 0.1341, 0.1435, 0.4796], ["Dy", 0.2499, 0.1349, 0.3187], ["Ga", 0.2388, 0.2112, 0.5711], ["Dy", 0.7761, 0.1076, 0.2708], ["Ga", 0.8437, 0.7744, 0.2636], ["O", 0.5282, 0.0704, 0.658], ["O", 0.4696, 0.6131, 0.9589], ["Dy", 0.4802, 0.9386, 0.247], ["Ga", 0.5422, 0.4176, 0.4422], ["O", 0.1259, 0.2823, 0.1643], ["Dy", 0.3554, 0.9746, 0.595], ["O", 0.9779, 0.129, 0.8219], ["Dy", 0.5684, 0.2393, 0.7688], ["O", 0.961, 0.5741, 0.8048], ["O", 0.0024, 0.8311, 0.1883], ["O", 0.5214, 0.8599, 0.583], ["Dy", 0.4643, 0.2836, 0.1746], ["Ga", 0.2421, 0.8325, 0.3932], ["O", 0.2058, 0.3638, 0.56], ["Dy", 0.3267, 0.7673, 0.9147], ["O", 0.5733, 0.3053, 0.3321], ["O", 0.7733, 0.2482, 0.7319], ["Ga", 0.6833, 0.0966, 0.018], ["O", 0.4038, 0.113, 0.2003], ["O", 0.7073, 0.5049, 0.1387], ["O", 0.7782, 0.7884, 0.1176], ["O", 0.2253, 0.6295, 0.8141], ["Ga", 0.3091, 0.1833, 0.8284], ["O", 0.5872, 0.3172, 0.5743], ["O", 0.3709, 0.152, 0.4982], ["O", 0.8559, 0.9299, 0.3258], ["Dy", 0.721, 0.9111, 0.4824], ["Ga", 0.3595, 0.5318, 0.0535], ["Dy", 0.9545, 0.3116, 0.8103], ["O", 0.8736, 0.5295, 0.4983], ["O", 0.8423, 0.3975, 0.9517], ["O", 0.2638, 0.8633, 0.7529], ["Ga", 0.4023, 0.6829, 0.2561], ["O", 0.3409, 0.374, 0.0393], ["O", 0.6714, 0.5053, 0.4438], ["O", 0.7277, 0.8995, 0.6835], ["Ga", 0.0202, 0.9626, 0.2784]]}, "run_times": ["r²SCAN and HSE06 on the channel's crystal in our DFT code (4 atoms): 11 s on 16 vCPUs (Intel Xeon).", "melt, quench and vibrations of the glass with PET-MAD, 6 runs (110 atoms): 1,610 to 2,680 s each on 4 vCPUs (AMD EPYC).", "r²SCAN relaxation of the glass in our DFT code, 6 runs (110 atoms): 219 to 532 s each on 16 vCPUs (Intel Xeon).", "levels of the glass in our DFT code, once with HSE06 and twice with dielectric-dependent PBE0, 6 runs (110 atoms): 431 to 652 s each on 16 vCPUs (Intel Xeon).", "melt and quench of the insulator on the channel with PET-MAD, 10 runs (292 atoms): 1,109 to 2,661 s each on 16 vCPUs (AMD EPYC).", "r²SCAN relaxation of the stack in our DFT code, 10 runs (382 atoms): 568 to 972 s each on 16 vCPUs (Intel Xeon)."]}